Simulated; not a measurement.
{"formula": "Cu2SiS3", "space_group": "Cmc2_1", "property": "point defect", "of": {"defect": "Mg on Cu's site"}, "method": {"name": "r²SCAN supercell at one k-point, searched from several starting structures in PBEsol, corrected for its size, and set against HSE06's band edges, with the energies of the states that are stable or nearly so from a larger supercell of 144 atoms", "program": "VASP 6.6.1, with our DFT code for the band edges and the permittivity, and pydefect 0.10.1 for the correction", "known_error": "Twenty donors' levels were 0.15 eV from measured ones on average, but the seven deeper than 0.1 eV were 0.4 off and the worst 1.4; formation energies were 0.5 eV off for Schottky and Frenkel pairs, nearly all in halides, and a like calculation of neutral oxygen vacancies was 0.8 eV off; those tests had no larger supercell."}, "notes": ["Charges from +1 to −1 were calculated, in a supercell of 72 atoms whose images lie 10.9 Å apart. There, at one mean-value k-point, away from Γ, VASP relaxed 14 defect structures with PBEsol, and then, with r²SCAN, the best at each charge that the defect held. A relaxation stops, often at its first step in the second functional, once it is predicted to gain under 4 meV more in the first or 8 meV in the second, and that gain is counted. One that runs out of steps may have up to 50 meV left. The size correction (after Kumagai and Oba) uses a static permittivity of 9.0 to 10.6 by axis.", "This Mg has its usual valence at a charge of +1, so at −1 the last electrons may be trapped on the host's atoms beside it, or lie in its own 3s shell. Only the nearest neighbours are listed, so longer bonds may be left out.", "The remaining notes are on the crystal's structure and ground state.", "r²SCAN puts Cu's and Ag's filled d levels too high, so such a compound's gap is typically 0.6 to 1.1 eV too narrow, and can close."], "caution": "Some of these results are doubtful; see the notes after them.", "values": {"host_band_gap_eV": 2.39, "stable_charges": null, "transition_levels": [{"charges": "+1/0", "above_valence_band_eV": null, "below_conduction_band_eV": null}], "formation_energy_with_fermi_level_at_valence_band_top_eV": {"+1": 0.0, "0": null}, "formation_energy_with_fermi_level_in_mid_gap_eV": 1.2, "growth_for_these_energies": {"favours_the_defect": "most", "chemical_potentials_from_elements_at_0_K_eV": {"Mg": -2.51, "Cu": -0.03}, "in_equilibrium_with": ["the phases into which the crystal would decompose, in its place", "solid Cu₄Si from our own calculations", "solid SiS₂ from the Materials Project", "solid Mg₂SiS₄ from the Materials Project"]}, "unpaired_electrons": {"+1": 0, "0": 1}}, "structure": {"cell": {"a": 10.912, "b": 6.351, "c": 6.043}, "sites": [["Cu", "8b", 0.1614, 0.1638, 0], ["Si", "4a", 0, 0.3309, 0.471], ["S", "4a", 0, 0.3448, 0.8429], ["S", "8b", 0.1616, 0.177, 0.375]], "relaxed_in": "r²SCAN", "starting_structure": "a calculated one from the Materials Project"}, "ground_state": {"method": "r²SCAN", "program": "our DFT code", "energy_above_hull_meV_per_atom": 8, "magnetic_order": "none"}, "notes_on_the_results": {"notes": ["Aligned by the mean electrostatic potential, HSE06's valence-band top lies 0.74 eV below r²SCAN's, and its conduction-band bottom 0.09 eV above r²SCAN's, whose gap is 1.55 eV with the supercell's settings. Unless it is said below, a deep level stays put while those edges move, so its depth changes by that edge's shift.", "With r²SCAN, VASP also relaxed the states that are stable or nearly so in a larger supercell, of 144 atoms whose images lie 14.0 Å apart, and corrected them likewise. That changed their energies by 0.00 eV at +1, +0.04 eV at 0, −0.03 eV at 0 with the electron trapped and +0.09 eV at −1. The results include those changes, while the structures, the relaxation that follows a capture and any other state's energy are the first cell's. Counting from the valence-band top, the first cell alone gave (+1/−1) at 1.64 eV. Not all of that is settled.", "At a charge of +1, it has 4 S at 2.38 to 2.46 Å, where Cu had 4 S at 2.27 to 2.31 Å. At a charge of −1, it has 4 S at 2.40 Å, where Cu had 4 S at 2.27 to 2.31 Å, and one Si atom has moved 1.0 Å off its site.", "These energies put the crystal 8 meV per atom above its competing phases of other formulas, which is within the functional's error, so it is taken as level with them, which narrows the chemical potentials' range or fixes them.", "The following capture's numbers are only for information, and aren't settled, since the energy of one of its two charges isn't. At a charge of 0 the defect can capture a hole from the valence-band top, which frees 1.85 eV. The atoms then move, by 2.4 amu^½ Å in mass-weighted distance, and give 0.57 eV to phonons, so the emission peaks at 1.28 eV. Of that relaxation, 0.04 eV is the correction for the cell's size, mostly for the ions' polarisation beyond it. The motion and its forces are only those within the cell. By the forces that set off that motion, the phonons' mean energy is 39 meV, and so the Huang–Rhys factor is 15. That makes the band 0.35 eV wide at half its height in the cold, and 0.44 eV at 300 K. The two states' parabolas cross 0.72 eV up, which is the classical barrier to capture without light. Any error in HSE06's gap passes into these energies. This capture is at the level (+1/0), 1.85 eV above the valence-band top and 0.54 eV below the conduction-band bottom. That isn't among the levels above, since the state at a charge of 0 misses being stable by 0.16 eV where it comes nearest. In that state the electron traps itself. 27% of its orbital is on one Si, with 25% in all on two S nearby. The Si's 4 bonds to S, of 2.09 to 2.23 Å, lengthen by between 0.07 and 0.18 Å.", "The charge 0 misses being stable by 0.17 eV. But its electron is taken to move with the conduction-band bottom from r²SCAN to HSE06, which adds 0.09 eV, while those at −1 aren't, in much the same structure. So it may be stable, and its energy and levels aren't settled. Whether a charge more negative than 0 is stable isn't known, since that turns on an energy that this method can't give.", "These numbers aren't settled, and are only for information. The charges that came out stable are +1 and −1. With the Fermi level at the valence-band top, the formation energy came out at 1.85 eV at a charge of 0 and 3.37 eV at −1. A localised carrier's energy is from an orbital of the distorted cell without it, and moves with its band edge from r²SCAN to HSE06. Counted from the valence-band top, the runs put the level (+1/−1) at 1.69 eV.", "Another form of this crystal is 2 meV per atom lower, so this one may be unstable to a distortion that this supercell can't hold."]}, "run_times": {"this_property": ["Our DFT code, r²SCAN single point (12 atoms, 48 k-points): 7 s on 4 vCPUs (AMD EPYC).", "Our DFT code, HSE06 single point with band energies (12 atoms, 60 k-points, bands at 7 k-points): 1.8 min on 16 vCPUs (AMD EPYC).", "Our DFT code, r²SCAN single point with band energies (12 atoms, 90 k-points, bands at 4 k-points): 15 s on 4 vCPUs (AMD EPYC).", "Our DFT code, r²SCAN DFPT Γ-point phonons, permittivity and Born charges with their ground state (12 atoms, 72 k-points, further k-points of its own for the field's response): 42 s on 16 vCPUs (AMD EPYC).", "pydefect, finite-size charge corrections, 19 runs: 2 to 6 s each on 4 vCPUs, summing to 48 s.", "Its runs, timed or not, include those on the perfect crystal, and any on an element, but not those behind its hull of competing phases."]}}